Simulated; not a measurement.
{"formula": "HgCdSe2", "space_group": "Cm", "property": "Raman spectrum", "method": {"name": "harmonic modes at Γ, from force constants by displacements in r²SCAN+rVV10, and Born charges and Raman tensors by perturbation theory in r²SCAN, with Placzek's formula for a powder's areas at 532 nm and 300 K, off resonance", "program": "The DFT code, with our own scripts for the modes, their symmetries and their areas", "known_error": "In our tests on 40 insulators, half of 110 measured Raman lines were met within 1.4%, and nine in ten within 7%."}, "notes": ["Strongest means of largest area. Widths aren't calculated, and a narrow line may stand taller.", "Only a few kinds of bond are examined in naming a mode's motion, so it may also stretch others.", "Stability away from Γ wasn't calculated.", "The remaining notes are on the crystal's structure and ground state.", "With spin–orbit coupling a gap in r²SCAN+rVV10 is usually too narrow, so it needn't be nearer the real one than the gap without."], "caution": "Some of these results are doubtful; see the notes after them.", "values": {"lines_allowed_by_symmetry": 21, "strongest_line_cm-1": null, "strongest_line_percent_of_area": null, "strongest_line_efficiency_1e-9_per_cm_per_sr": null, "total_efficiency_1e-9_per_cm_per_sr": null, "lines": [{"frequency_cm-1": 17, "symmetry": "A″", "area_percent_of_strongest": null, "kinetic_energy_and_motion": "Hg 82%, Se 17%"}, {"frequency_cm-1": 21, "symmetry": "A′", "area_percent_of_strongest": null, "kinetic_energy_and_motion": "Hg 60%, Se 22%, Cd 18%"}, {"frequency_cm-1": 25, "symmetry": "A″", "area_percent_of_strongest": null, "kinetic_energy_and_motion": "Hg 38%, Cd 38%, Se 24%"}, {"frequency_cm-1": 33, "symmetry": "A″", "area_percent_of_strongest": null, "kinetic_energy_and_motion": "Cd 66%, Se 32%"}, {"frequency_cm-1": 37, "symmetry": "A′", "area_percent_of_strongest": null, "kinetic_energy_and_motion": "Hg 53%, Cd 29%, Se 18%"}, {"frequency_cm-1": 38, "symmetry": "A′", "area_percent_of_strongest": null, "kinetic_energy_and_motion": "Cd 41%, Hg 37%, Se 21%"}, {"frequency_cm-1": 94, "symmetry": "A′", "area_percent_of_strongest": null, "kinetic_energy_and_motion": "Hg 63%, Cd 24%"}, {"frequency_cm-1": 102, "symmetry": "A′", "area_percent_of_strongest": null, "kinetic_energy_and_motion": "Hg 42%, Cd 41%, Se 16%"}, {"frequency_cm-1": 111, "symmetry": "A′", "area_percent_of_strongest": null, "kinetic_energy_and_motion": "Cd 61%, Hg 20%, Se 19%"}, {"frequency_cm-1": 139, "symmetry": "A″", "area_percent_of_strongest": null, "kinetic_energy_and_motion": "Se 74%, Hg 18%; stretches Hg–Se"}, {"frequency_cm-1": 143, "symmetry": "A′", "area_percent_of_strongest": null, "kinetic_energy_and_motion": "Se 72%; stretches Hg–Se"}, {"frequency_cm-1": 148, "symmetry": "A′", "area_percent_of_strongest": null, "kinetic_energy_and_motion": "Se 65%, Cd 28%; stretches Hg–Se and Cd–Se"}, {"frequency_cm-1": 153, "symmetry": "A″", "area_percent_of_strongest": null, "kinetic_energy_and_motion": "Se 82%, Hg 16%; stretches Hg–Se"}, {"frequency_cm-1": 159, "symmetry": "A′", "area_percent_of_strongest": null, "kinetic_energy_and_motion": "Se 80%; stretches Hg–Se"}, {"frequency_cm-1": 172, "symmetry": "A′", "area_percent_of_strongest": null, "kinetic_energy_and_motion": "Se 79%, Cd 19%; stretches Cd–Se and Hg–Se"}, {"frequency_cm-1": 174, "symmetry": "A′", "area_percent_of_strongest": null, "kinetic_energy_and_motion": "Se 81%, Cd 18%; stretches Cd–Se"}, {"frequency_cm-1": 178, "symmetry": "A″", "area_percent_of_strongest": null, "kinetic_energy_and_motion": "Se 68%, Cd 31%; stretches Cd–Se"}, {"frequency_cm-1": 180, "symmetry": "A″", "area_percent_of_strongest": null, "kinetic_energy_and_motion": "Se 68%, Cd 32%; stretches Cd–Se"}, {"frequency_cm-1": 183, "symmetry": "A′", "area_percent_of_strongest": null, "kinetic_energy_and_motion": "Se 91%; stretches Cd–Se and Hg–Se"}, {"frequency_cm-1": 188, "symmetry": "A′", "area_percent_of_strongest": null, "kinetic_energy_and_motion": "Se 78%, Cd 21%; stretches Cd–Se"}, {"frequency_cm-1": 189, "symmetry": "A′", "area_percent_of_strongest": null, "kinetic_energy_and_motion": "Se 78%, Cd 20%; stretches Cd–Se"}], "optical_modes_by_where_symmetry_allows_them": {"Raman and infrared": "14A′ + 7A″"}, "mean_electronic_permittivity": null}, "structure": {"cell": {"a": 14.368, "b": 4.334, "c": 7.486, "beta": 100.07}, "sites": [["Hg", "2a", 0, 0, 0], ["Hg", "2a", 0.2498, 0, 0.747], ["Cd", "2a", 0.5001, 0, 0.4979], ["Cd", "2a", 0.7504, 0, 0.2469], ["Se", "2a", 0.1885, 0, 0.0624], ["Se", "2a", 0.4379, 0, 0.8098], ["Se", "2a", 0.6865, 0, 0.5573], ["Se", "2a", 0.9371, 0, 0.3139]], "relaxed_in": "r²SCAN+rVV10", "starting_structure": "a calculated one from the Alexandria database"}, "ground_state": {"method": "r²SCAN+rVV10", "program": "dft", "energy_above_hull_meV_per_atom": 17, "magnetic_order": "none"}, "notes_on_the_results": {"notes": ["In r²SCAN+rVV10 the crystal has almost no gap, so any laser would be in resonance.", "In r²SCAN+rVV10 the least direct gap is only 0.14 eV, under our limit of 0.3 eV, below which the response to a field may not be converged.", "In r²SCAN+rVV10 the least direct gap is only 0.14 eV, under our limit of 0.7 eV, below which a response of third order depends strongly on the gap, and may not be converged. So the lines' areas, the permittivity and any longitudinal frequency are unsettled, and nothing that rests on them counts as a value.", "Its lines under 50 cm⁻¹ aren't counted among the strongest, in the shares or in the efficiencies. They lie close to the laser's own line, and their areas go nearly as the inverse square of an unsure frequency. As calculated, and in percent of the strongest line above 50 cm⁻¹, those areas are 67 at 17, 157 at 21, 894 at 25, 72 at 33, 405 at 37 and 394 at 38 cm⁻¹.", "By the unsettled areas, the line of largest area above 50 cm⁻¹, at 94 cm⁻¹ and of symmetry A′, has an efficiency of 824 × 10⁻⁹ per cm and steradian, and 36% of the area of all the transverse lines above 50 cm⁻¹. Together, they have 2272 × 10⁻⁹ per cm and steradian.", "In the vibration at 94 cm⁻¹, with the largest move of an atom taken as 0.1 Å, the first-order changes of length include −0.04 to +0.04 Å for Cd–Se (2.64 Å long) and −0.07 to +0.08 Å for Hg–Se (2.66 to 2.67 Å long).", "For the three strongest lines above 50 cm⁻¹ by the unsettled areas, the sites with at least 15% of the kinetic energy are: Hg1 (39%), Hg2 (24%) and Cd1 (15%) in the A′ line at 94 cm⁻¹; Hg2 (31%), Cd2 (25%) and Cd1 (16%) in the A′ line at 102 cm⁻¹; Se1 (31%) and Se4 (19%) in the A′ line at 148 cm⁻¹. An element's sites are numbered in the structure's order.", "With a least direct gap of only 0.14 eV in r²SCAN+rVV10, the Raman strengths are rough, and in our test a gap of 1.2 eV gave ZnO the wrong strongest line. They grow fast as a gap narrows, so any error in the gap shows in them, and a laser of 2.33 eV that is near the real gap, or above it, gives other strengths, by resonance.", "The lowest frequency is too near zero to tell whether the crystal would distort, since for such a vibration a real one under 20 cm⁻¹ can't be told from an imaginary one.", "Polar modes are given at their transverse frequencies, with only the Raman area that is scattered within about 15 cm⁻¹ of those. Their longitudinal and oblique waves scatter at other frequencies, up to 195 cm⁻¹, and are left out of the lines, the total and the shares.", "Spin–orbit coupling, which this spectrum leaves out, closes the crystal's calculated gap, and if it closes the real one these values don't hold.", "The remaining notes are on the crystal's structure and ground state.", "In r²SCAN+rVV10, a gap as narrow as this crystal's is often half the real one, or less."]}, "run_times": {"this_property": ["r²SCAN+rVV10 finite-difference Γ-point phonons with their ground state, 2 runs (8 atoms): 4.3 min (200 k-points) and 17 min (756 k-points) on 16 vCPUs (AMD EPYC).", "r²SCAN DFPT permittivity and Born charges with their ground state (8 atoms, 200 k-points, 864-point k-mesh for the density and further k-points of its own for the field's response): 2.0 min on 16 vCPUs (AMD EPYC).", "r²SCAN DFPT Raman tensors and χ⁽²⁾ with their ground state (8 atoms, 108 k-points, 726-point k-mesh for the density and further k-points of its own for the field's response): 43 min on 16 vCPUs (AMD EPYC).", "Together these used 18 vCPU-hours."]}}